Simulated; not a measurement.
{"formula": "NaSCN", "space_group": "Pnma", "property": "Seebeck coefficient against doping and temperature", "of": {"carriers": "holes"}, "method": {"name": "Boltzmann equation at a constant relaxation time, on r²SCAN's bands with spin–orbit coupling", "program": "The DFT code and BoltzTraP2 26.3.1", "known_error": "In our only tests with gaps over 1 eV in r²SCAN, on three oxides and TiCoSb, whose gaps reach 2.2 eV, it fell short of all 14 measured coefficients, typically by a third. Our checks add no k-points between the lines that a note describes, so a value can occasionally be off by several times what they show, above all where many bands cross near an edge, as in a supercell."}, "notes": ["Each mass is that of one parabolic band with as many holes and the same conductivity or Seebeck coefficient.", "The values without an axis are for grains of all orientations side by side.", "While one sign of carrier conducts, the coefficient depends on how the relaxation time changes with energy, and not on its length. The second set of values has scattering in proportion to the density of states, which in doped crystals missed measurements by more, nearly always falling short, and sometimes had the wrong sign.", "Doping only moves the Fermi level in the static crystal's bands, which is crude at 10²¹ per cm³. Phonon drag and polarons are left out, and whether the crystal can be so doped or so heated isn't calculated.", "The remaining notes are on the crystal's structure and ground state.", "The gap in r²SCAN is typically 20 to 30% too narrow, by our tests."], "caution": "Some of these results are doubtful; see the notes after them.", "structure": {"cell": {"a": 13.343, "b": 4.019, "c": 5.614}, "sites": [["Na", "4c", 0.1047, 0.25, 0.0597], ["C", "4c", 0.3844, 0.25, 0.1244], ["N", "4c", 0.4338, 0.25, 0.2985], ["S", "4c", 0.3145, 0.25, 0.8867]], "relaxed_in": "r²SCAN", "starting_structure": "a measured one from the Crystallography Open Database"}, "values": {"net_doping_per_cm3": [1e+18, 1e+19, 1e+20, 1e+21], "seebeck_coefficient_microvolt_per_K": {"300 K": [660, 462, 265, 85], "600 K": [728, 530, 332, 140], "900 K": [773, 575, 377, 185]}, "seebeck_coefficient_with_scattering_by_density_of_states_microvolt_per_K": {"300 K": [632, 434, 239, 68], "600 K": [701, 503, 305, 114], "900 K": [737, 539, 340, 144]}, "seebeck_coefficient_by_axis_microvolt_per_K": {"a": {"300 K": [null, null, null, null], "600 K": [null, null, null, 138], "900 K": [null, null, null, 217]}, "b": {"300 K": [662, 463, 267, 90], "600 K": [731, 533, 335, 142], "900 K": [771, 572, 374, 180]}, "c": {"300 K": [662, 463, 264, 54], "600 K": [710, 512, 313, 121], "900 K": [789, 591, 395, 222]}}, "conductivity_over_relaxation_time_1e18_per_ohm_m_s": {"300 K": [0.014, 0.14, 1.4, 13], "600 K": [0.012, 0.12, 1.2, 11], "900 K": [0.011, 0.11, 1.0, 9.7]}, "conductivity_over_relaxation_time_by_axis_1e18_per_ohm_m_s": {"a": {"300 K": [null, null, null, null], "600 K": [null, null, null, 1.6], "900 K": [null, null, null, 1.5]}, "b": {"300 K": [0.034, 0.34, 3.4, 32], "600 K": [0.031, 0.31, 3.1, 29], "900 K": [0.027, 0.27, 2.7, 25]}, "c": {"300 K": [0.0043, 0.043, 0.43, 3.6], "600 K": [0.0035, 0.034, 0.34, 2.7], "900 K": [0.0029, 0.029, 0.29, 2.6]}}, "fermi_level_below_the_valence_band_top_eV": {"300 K": [-0.14, -0.08, -0.02, 0.09], "600 K": [-0.33, -0.21, -0.09, 0.07], "900 K": [-0.54, -0.36, -0.18, 0.03]}, "conductivity_mass_in_electron_masses": {"300 K": [2.1, 2.1, 2.1, 2.2], "600 K": [2.3, 2.3, 2.3, 2.5], "900 K": [2.7, 2.7, 2.7, 2.9]}, "seebeck_mass_in_electron_masses": {"300 K": [3.6, 3.6, 3.6, 3.0], "600 K": [3.1, 3.1, 3.0, 2.8], "900 K": [2.9, 2.9, 2.9, 2.8]}, "highest_power_factor_over_relaxation_time_1e10_W_per_m_K2_s": {"300 K": 12, "600 K": 23, "900 K": 33}, "doping_at_that_power_factor_per_cm3": {"300 K": 4e+20, "600 K": 7e+20, "900 K": 1e+21}, "seebeck_coefficient_at_that_power_factor_microvolt_per_K": {"300 K": 162, "600 K": 174, "900 K": 185}, "gap_of_these_bands_eV": 4.58}, "ground_state": {"method": "r²SCAN", "program": "dft", "energy_above_hull_meV_per_atom": 60, "magnetic_order": "none"}, "notes_on_the_results": {"notes": ["The bands have a gap of 4.58 eV, against a gap of 4.58 eV without spin–orbit coupling.", "The sums count the calculated bands' states within 1.2 eV of the band edges, with BoltzTraP2's limit on the Fermi function's argument (fd._FD_XMAX) set to 60. For the second set, our script finds the mean squared velocity at each energy in bins of 0.005 meV, on up to eight randomly shifted k-meshes.", "BoltzTraP2 interpolated the bands from 738 k-points that symmetry leaves distinct, and misses further points near the edges by about 1 meV. The crystal's lattice planes lie up to 13.3 Å apart, so each k-point near a band edge was put on a line of 16 across the zone, at right angles to those planes. As a check, the sums were repeated with lines of half as many, and with a Fourier series that is smoother from one line to the next, each time with other random shifts. That changes the given tables of Seebeck coefficients and conductivities by 5% or less, with a coefficient's size taken as at least 86 μV/K and at most 500. Any that it changes by over 5%, or doesn't give, is null, as is an axis's coefficient wherever its conductivity is. So is any mass or power factor that rests on one, or itself changes by over 10%, or whose best doping isn't settled.", "The highest power factor is sought among the dopings of 10¹⁷ to 10²¹ per cm³ that give the coefficient the carriers' own sign, and leave the Fermi level within 0.5 eV of the gap. At 900 K it is still rising at one of those limits.", "The remaining notes are on the crystal's structure and ground state.", "Learned potentials relaxed some other structures of this formula and put them higher, and DFT didn't calculate them, so one may still be lower."]}, "run_times": {"this_property": ["r²SCAN+SOC single point with band energies, 3 runs (16 atoms, 32 k-points): from 12 s (bands at 36 k-points) to 59 s (bands at 142 k-points) on 16 vCPUs, summing to 94 s.", "r²SCAN+SOC single point with band energies, 3 runs (16 atoms, 32 k-points, bands at 179 k-points): 40 to 47 s each on 16 vCPUs (Intel Xeon), summing to 2.2 min.", "BoltzTraP2, band interpolation and Boltzmann transport, 3 runs (16 atoms, 16 bands): from 27 s (400 irreducible k-points) to 35 s (738 irreducible k-points) on 4 vCPUs (AMD EPYC), summing to 93 s.", "Together these used 67 vCPU-minutes."]}}